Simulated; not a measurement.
{"material": "amorphous B₅₁Ti₂₅Al₂₄ oxide", "nominal_atomic_percent": {"Al": 9.14, "B": 19.43, "O": 61.9, "Ti": 9.52}, "how_its_cells_were_made": "The learned potential PET-MAD-S 1.6 cooled 6 melts of about 98 atoms (starting temperature 3400 to 4100 K) at 93 to 110 K/ps, with its pressure corrected to DFT's, to 45% of their starting temperature, and then to 300 K in a few ps. VASP, in r²SCAN+rVV10 without spin, then relaxed each glass's atoms and volume at 0 K. Springs kept the hot anions from pairing. So fast a quench leaves more disorder than a real glass has, and the composition may really crystallise or unmix.", "cell": "Number 4 of 6. One cell's values scatter about the glass's.", "atoms_in_the_cell": {"Al": 9, "B": 19, "O": 60, "Ti": 9}, "structure": {"method": "A learned potential's quench, last relaxed in r²SCAN+rVV10 by our DFT code.", "cubic_cell_side_angstrom": 10.453, "positions_angstrom": {"Al": [[8.02, 6.55, 2.12], [7.76, 0.33, 7.56], [7.97, 1.12, 0.3], [10.43, 5.12, 3.07], [3.82, 7.01, 4.64], [6.3, 3.13, 7.18], [9.78, 7.39, 7.41], [3.2, 8.33, 10.38], [9.91, 10.02, 9.8]], "B": [[8.82, 3.82, 6.92], [7.06, 6.67, 8.4], [4.87, 3.16, 9.84], [1.56, 2.52, 2.09], [3.12, 8.08, 2.25], [1.29, 1.8, 10.11], [3.52, 9.22, 7.82], [8.19, 3.65, 1.98], [1.36, 5.41, 8.49], [6.51, 7.27, 4.21], [3.55, 1.04, 5.69], [3.94, 2.78, 4.23], [0.15, 5.24, 0.15], [8.53, 9.11, 1.75], [1.92, 4.1, 4.07], [10.04, 1.85, 6.57], [8.91, 6.94, 4.81], [4.46, 4.67, 2.9], [1.27, 8.77, 8.61]], "O": [[6.16, 3.39, 9.98], [0.65, 1.84, 5.72], [9.33, 3.75, 2.88], [4.81, 4.06, 7.38], [3.67, 9.04, 1.46], [2.35, 4.74, 7.81], [4.34, 1.95, 9.38], [7.34, 9.78, 5.97], [6.58, 9.5, 8.29], [9.16, 0.8, 6.55], [8.13, 9.32, 3.04], [6.42, 1.49, 7.87], [10.33, 8.92, 8.33], [4.26, 5.52, 3.91], [4.37, 1.62, 4.75], [8.83, 4.26, 5.64], [5.43, 7.81, 4.88], [1.12, 5.1, 4.42], [7.74, 4.04, 7.82], [8.63, 0.6, 9.14], [1.53, 8.51, 9.88], [10.42, 9.77, 4.49], [7.57, 7.2, 5.11], [8.11, 7.33, 7.86], [8.36, 2.75, 0.79], [6.64, 2.83, 5.53], [3.83, 4.07, 9.75], [1.4, 5.28, 9.91], [4.5, 5.09, 1.58], [3.51, 1.51, 6.97], [9.18, 6.4, 3.55], [0.12, 5.65, 1.41], [4.45, 9.17, 6.84], [9.78, 2.94, 7.37], [1.44, 1.4, 2.82], [8.64, 1.39, 4.0], [1.56, 2.62, 0.73], [1.64, 2.34, 8.89], [2.19, 8.94, 7.61], [0.52, 6.27, 7.94], [7.06, 3.34, 2.8], [2.7, 0.07, 5.26], [7.02, 6.02, 9.57], [6.53, 6.89, 2.95], [7.88, 4.99, 1.33], [9.6, 4.78, 9.81], [2.93, 8.01, 3.57], [3.95, 9.5, 9.13], [3.74, 6.75, 9.48], [4.48, 3.31, 3.11], [3.53, 6.61, 6.36], [2.81, 3.37, 4.82], [8.54, 7.9, 1.16], [1.74, 3.77, 2.69], [6.31, 0.53, 0.2], [8.98, 10.18, 0.95], [5.87, 6.79, 7.64], [9.83, 7.33, 5.68], [0.77, 0.59, 10.17], [2.67, 7.01, 1.38]], "Ti": [[5.47, 0.35, 9.16], [3.11, 2.92, 8.09], [7.94, 3.08, 4.35], [6.18, 8.5, 6.66], [1.18, 0.61, 4.47], [3.23, 5.54, 0.42], [8.65, 10.21, 4.58], [4.13, 5.78, 7.73], [7.8, 4.4, 9.97]]}}, "density": {"method": "The volume that VASP's r²SCAN+rVV10 gave after the learned potential's quench.", "known_error": "It was 4% from the measured density (root mean square) in 45 oxide glasses and dense films.", "g_per_cm3": 2.67}, "thermal_conductivity": {"method": "Calculated by the harmonic theory of Allen and Feldman, in r²SCAN+rVV10 without spin, by our plane-wave PAW DFT code. That relaxed the cell's atoms again at its volume, to 0.003 eV/Å, and found its force constants by perturbation theory, at 500 eV and Γ. They were interpolated to 4×4×4 wavevectors, with the long-ranged forces of the Born charges. A mode's diffusivity sums its couplings to the others by the heat flux, and we gave that sum's delta function a Gaussian's standard deviation of 1.7 meV, which is four spacings of the lower half of the modes. The modes have Bose–Einstein statistics, and the structure is frozen at every temperature. Anharmonicity, the long free paths of sound waves, any electrons' heat and a film's interfaces are left out.", "known_error": "It usually reads low, and it failed its check on films. For about 55 bulk oxide glasses at room temperature, it gave a median 0.8 of the measured value, and 0.65 to 1.1 for eight in ten. About a quarter of those were measured as diffusivities, which we multiplied by our own heat capacities. For 19 oxide and nitride films the median was 0.8 too, but that range was 0.5 to 1.6, and it predicted the changes between one laboratory's films no better than assuming none. In–Zn and In–Ga–Zn oxides read 0.45 to 0.75, and no oxide of Hf or Zr could be checked. Other temperatures are nearly unchecked, and the cold values can be much lower still, as Si₃N₄'s was at 100 K.", "cautions": ["Some of these results are doubtful; see the notes after them."], "at_300_k_w_per_m_k": 0.823, "along_x_y_and_z_at_300_k_w_per_m_k": [0.827, 0.747, 0.894], "by_temperature_w_per_m_k": {"100 K": 0.437, "150 K": 0.586, "200 K": 0.69, "250 K": 0.766, "300 K": 0.823, "400 K": 0.901, "500 K": 0.952, "600 K": 0.986}, "notes_on_the_results": {"cautions": ["In this cell, some interpolated modes away from Γ are imaginary, and are left out."]}}, "dielectric_response": {"method": "Perturbation theory in r²SCAN+rVV10 by our DFT code, on a shifted 2×2×2 mesh, with the ions' part from the harmonic modes at Γ. One soft mode can dominate that part in a cell.", "known_error": "These weren't themselves checked against measurements. In 356 oxide cells both constants were a median 2% above those of a method in VASP, whose static constant erred by about 25% against measured oxides. That one was 1.6 to 1.8 times too high for five of nine films with much La or Zr, and only 0.4 to 0.6 of the four highest measured constants, those of Nb₂O₅, SrTa₂O₆, LaLuO₃ and a bismuth borate.", "electronic_dielectric_constant": 3.05, "static_dielectric_constant": 9.84, "mean_born_charges_e": {"Al": 2.91, "B": 2.35, "O": -1.83, "Ti": 4.33}}, "run_times": ["r²SCAN+rVV10 relaxation, perturbation theory with a field and Allen–Feldman sums in our DFT code (97 atoms): 351 s on 16 vCPUs (AMD EPYC)."]}